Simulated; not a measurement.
{"material": "A free film of polar orthorhombic (Pca2₁) HfO2 with (100) faces, 6 layers of cations thick, at its crystal's own lattice, with 4 × (H2O taken up) on each face of the cell", "series": ["A free film of polar orthorhombic (Pca2₁) HfO2 with (100) faces, 6 layers of cations thick, at its crystal's own lattice, with both faces ended alike. What changes is the ending.", "A free film of HfO2 with faces that come from the fluorite cube's {100}, 6 layers of cations thick, at its crystal's own lattice, with 4 × (H2O taken up) on each face of the cell. What changes is the phase and its face.", "A free film of polar orthorhombic (Pca2₁) HfO2 with (100) faces, 6 layers of cations thick, at its crystal's own lattice, with n × (H2O taken up) on each face of the cell. What changes is the number n.", "A free film of a compound in the phase polar orthorhombic (Pca2₁) with (100) faces, 6 layers of cations thick, at its crystal's own lattice, with 4 × (H2O taken up) on each face of the cell. What changes is the compound."], "method": "Plane-wave PAW DFT in VASP 6.6.1, with static nuclei and a 600 eV cutoff, on a neutral periodic film of Hf12O32H16 with 14 Å of vacuum and a dipole correction. It was cut from the crystal's r²SCAN+rVV10 structure (indexed on a cell of 5.225, 5.015 and 5.038 Å at 90.0°, 90.0° and 90.0°), with a face of 5.015 × 5.038 Å at 90.0°. Energies are on a 2×2 k-mesh that is shifted off Γ. Levels are on a 2×2 one with Γ, which can miss a band's edge, and so are HSE06's energies, as differences from r²SCAN+rVV10's. One-shot HSE06 is HSE06's energy and levels on r²SCAN+rVV10's orbitals, without self-consistency. There is no vibrational energy, substrate or electrode. The learned potential PET-MAD, with an electrostatic term of ours, relaxed 723 arrangements of a face on 1 cut of the crystal, with the inside held, and then 48 whole films. It also relaxed 3 starts made from the forms that like films take at another thickness or strain, in a smaller cell or in a like compound. With steps from PET-MAD, r²SCAN+rVV10 relaxed 3 structures, and this is the lowest that keeps the phase. The others ended +0.02 and +0.04 eV from it. No larger cell was searched, and no other phase unless this film or a like one fell into it. Every atom was free, with no symmetry. The other functionals' values are single points on that structure and on its crystal's. By our own marks, a film keeps its phase if at most a twentieth of its middle layers' bonds break, as few are new, and as vectors they lie within 0.35 Å of the crystal's on average. A bond that moves by over 1.2 Å counts as broken.", "known_errors": ["r²SCAN+rVV10's adsorption energies of water, with no vibrations, against 10 heats measured on oxides' powders: 39% off on average (our mark is 25%), and 10 are too large in size; the changes between them are 59% off (mark 50%), and 26 of 33 go the right way. This missed our marks.", "r²SCAN+rVV10's adsorption energies of water and ammonia, with no vibrations, against 6 from thermal desorption off single faces of TiO2 and MgO: 24% off on average (our mark is 25%), and 5 are too large in size; the changes between them are 40% off (mark 50%), and 6 of 6 go the right way. This met our marks.", "r²SCAN+rVV10's surface energies with water, against 7 measured on powders: 62% off on average (our mark is 25%), and 0 are too large in size; the changes between them are 92% off (mark 50%), and 13 of 17 go the right way. This missed our marks.", "The crystals' ionisation energies in HSE06, one-shot or self-consistent, against 9 from photoemission on oxides and GaN: 7% off on average (our mark is 10%), and 3 are too large in size; the changes between them are 71% off (mark 50%), and 24 of 27 go the right way. This missed our marks.", "A search with twice the effort, from another seed, found a lower form, by over 0.02 J/m², in 3 of 34 films with an ending or moved ions that keep their phase. The largest gain was 0.09 J/m², or 8% of their mean surface energy.", "The records give the forms so found, but a film with no such start may have missed as much.", "With hydrogen on the faces, the levels depend on which of several nearly tied arrangements is lowest. In 33 of our first 94 watered films with several forms, those within 0.1 eV of each other differed by over 0.5 eV in the vacuum's step, and by up to 1.9 eV, or 30% of an ionisation energy.", "In PBEsol, Quantum ESPRESSO's energies for each area differ from VASP's by 1.1% on average, in 82 of our bare films.", "On average over the 348 of our bare HfO2 films that had both, one-shot HSE06 differs from self-consistent HSE06 by 0.3% in the energy for each area, +0.05 eV (+0.6%) in the ionisation energy and +0.13 eV (+2.5%) in the gap.", "Another code, our DFT code, with its own PAW files, puts the polar, antipolar and tetragonal crystals' r²SCAN+rVV10 energies over the monoclinic's within 2.1 meV per cation of VASP's, and within 3.5%."], "doubts": ["Some of these results are doubtful; see the notes after them."], "thickness_at_the_crystal's_density_nm": 1.57, "r²SCAN+rVV10_phase": "Of the 42 bonds that its middle has as cut, it has broken 0, and it has made 0 new. As vectors they lie 0.01 Å from the crystal's. The coordination there is 6.8. So it keeps its phase.", "energies": {"about": "The film's energy over that of its crystal and the gases, for the area of its two faces, so it's their mean. The cell takes up 8 H2O, as free molecules at 0 K.", "surface_energy_J_per_m2": {"r²SCAN+rVV10": -1.105, "r²SCAN": -1.003, "PBEsol": -1.091, "LDA": -1.805, "one-shot HSE06": -0.719, "HSE06": -0.733}, "the_compound's_usual_phase": "monoclinic (P2₁/c)", "the_film's_energy_over_that_phase's_crystal_and_the_gases_meV_per_cation": {"r²SCAN+rVV10": -245.7, "r²SCAN": -202.0, "PBEsol": -226.7, "LDA": -425.8, "one-shot HSE06": -117.2, "HSE06": -120.2}, "its_own_crystal's_part_of_that_meV_per_cation": {"r²SCAN+rVV10": 44.8, "r²SCAN": 61.7, "PBEsol": 60.0, "LDA": 48.6, "one-shot HSE06": 71.9, "HSE06": 72.4}, "coverage": "15.83 × (H2O taken up) per nm²", "energy_of_the_change_from_the_bare_film_eV": {"for": "each (H2O taken up)", "r²SCAN+rVV10": -1.219, "r²SCAN": -1.066, "PBEsol": -1.074, "LDA": -1.465, "one-shot HSE06": -0.887, "HSE06": -0.89, "methods_agree_on_the_sign": "yes"}}, "r²SCAN+rVV10_stress": {"about": "The film's stress beyond its crystal's, as the mean of its two faces. It's positive where a face would shrink, and x is along the cell's first axis.", "surface_stress_N_per_m": {"xx": -0.17, "yy": -2.05, "xy": 0.38}}, "r²SCAN+rVV10_polarisation": {"cations'_mean_shift_against_the_anions_along_x_y_and_the_normal_A": {"in_the_crystal": [0.0, -0.287, 0.0], "in_the_film's_middle": [0.0, -0.289, 0.0]}, "about_that_shift": "The film's is the crystal's, plus the mean change in each middle cation's offset from the centre of the 8 anions that are its nearest in the unstrained crystal.", "that_shift_in_the_middle_along_the_crystal's_as_percent_of_it": 101}, "levels_eV": {"the_top's_vacuum_over_the_bottom's": {"r²SCAN+rVV10": -0.01, "r²SCAN": -0.01, "PBEsol": 0.0, "LDA": -0.01, "HSE06": -0.01}, "about_the_edges": "Against the vacuum beside each face. The film's own edges are its last filled and first empty levels, wherever in the film they lie. The crystal's edges are those of the bulk, placed by the mean potential at the middle layers' cations, so they leave out surface states and confinement.", "the_film's_own_edges": {"r²SCAN+rVV10": {"top": {"ionisation_energy": 5.74, "electron_affinity": 0.98}, "bottom": {"ionisation_energy": 5.75, "electron_affinity": 0.99}, "gap": 4.76}, "one-shot HSE06": {"top": {"ionisation_energy": 6.5, "electron_affinity": 0.94}, "bottom": {"ionisation_energy": 6.51, "electron_affinity": 0.94}, "gap": 5.57}, "HSE06": {"top": {"ionisation_energy": 6.51, "electron_affinity": 0.98}, "bottom": {"ionisation_energy": 6.51, "electron_affinity": 0.99}, "gap": 5.53}}, "the_crystal's_edges": {"r²SCAN+rVV10": {"top": {"ionisation_energy": 5.63, "electron_affinity": 0.64}, "bottom": {"ionisation_energy": 5.64, "electron_affinity": 0.65}, "gap": 4.99}, "one-shot HSE06": {"top": {"ionisation_energy": 6.39, "electron_affinity": 0.14}, "bottom": {"ionisation_energy": 6.39, "electron_affinity": 0.15}, "gap": 6.24}, "HSE06": {"top": {"ionisation_energy": 6.39, "electron_affinity": 0.24}, "bottom": {"ionisation_energy": 6.4, "electron_affinity": 0.25}, "gap": 6.15}}, "change_in_the_crystal's_ionisation_energy_from_the_bare_film_as_the_faces'_mean": {"r²SCAN+rVV10": -2.4, "one-shot HSE06": -2.41, "HSE06": -2.4, "methods_agree_on_the_sign": "yes"}}, "r²SCAN+rVV10_structure": {"about": "Coordinations are Hoppe's effective ones, with their weighted bond lengths. An anion's charge is Bader's, with its hydrogens'. A face's anions are those down to 1.2 Å under its outer layer of cations.", "space_group_within_0.05_A": "Pc", "its_cut_leaves_two_like_faces": true, "the_crystal": {"coordination": 6.8, "bond_A": 2.131, "bader_charge_e": 2.66, "anions": ["4 O on 3 cations at 2.10 Å, -1.32 e", "4 O on 4 cations at 2.17 Å, -1.34 e"]}, "layers_of_cations_from_the_top": {"coordination": [6.8, 6.8, 6.8, 6.8, 6.8, 6.8], "bond_A": [2.127, 2.131, 2.131, 2.131, 2.132, 2.127], "bader_charge_e": [2.68, 2.66, 2.66, 2.66, 2.66, 2.68]}, "spacings_between_them_A": [2.614, 2.611, 2.612, 2.611, 2.614], "their_changes_from_the_crystal's_percent": [0.1, 0.0, 0.0, 0.0, 0.1], "each_face's_anions_and_any_foreign_ones_inside": {"top": ["1 O on 3 cations at 2.12 Å, -1.33 e", "1 OH on 1 cation at 2.14 Å, -0.70 e", "3 OH on 2 cations at 2.13 Å, -0.67 e", "2 OH2 on 0 cations, -0.00 e"], "bottom": ["1 O on 3 cations at 2.12 Å, -1.33 e", "1 OH on 1 cation at 2.14 Å, -0.70 e", "3 OH on 2 cations at 2.13 Å, -0.67 e", "2 OH2 on 0 cations, -0.00 e"]}, "cell_A": [[5.015, 0.0, 0.0], [0.0, 5.038, 0.0], [0.0, 0.0, 35.7]], "fractional_positions": {"H": "0.6191 0.0265 0.8039; 0.7681 0.7768 0.7893; 0.2577 0.6926 0.7876; 0.0812 0.4649 0.7682; 0.0715 0.0449 0.7544; 0.5222 0.9352 0.7423; 0.7289 0.3537 0.7266; 0.1068 0.6724 0.7263; 0.1066 0.1729 0.2737; 0.7285 0.8543 0.2734; 0.5218 0.4360 0.2577; 0.0712 0.5457 0.2457; 0.0812 0.9657 0.2318; 0.2578 0.1935 0.2124; 0.7681 0.2779 0.2107; 0.6193 0.5277 0.1961", "O": "0.5900 0.8592 0.7915; 0.0787 0.6523 0.7787; 0.0649 0.2147 0.7419; 0.5914 0.4746 0.7175; 0.5111 0.9744 0.7156; 0.0889 0.6349 0.6997; 0.9266 0.1166 0.6648; 0.4457 0.4942 0.6473; 0.4590 0.9970 0.6443; 0.9215 0.6119 0.6287; 0.0703 0.1107 0.5907; 0.5405 0.4956 0.5751; 0.5384 0.9956 0.5712; 0.0716 0.6108 0.5557; 0.9244 0.1108 0.5175; 0.4563 0.4959 0.5020; 0.4563 0.9958 0.4980; 0.9244 0.6108 0.4826; 0.0714 0.1107 0.4443; 0.5382 0.4957 0.4289; 0.5402 0.9957 0.4250; 0.0701 0.6108 0.4094; 0.9212 0.1120 0.3713; 0.4587 0.4972 0.3557; 0.4454 0.9944 0.3527; 0.9263 0.6169 0.3352; 0.0886 0.1354 0.3004; 0.5107 0.4749 0.2844; 0.5909 0.9752 0.2825; 0.0646 0.7154 0.2581; 0.0787 0.1531 0.2213; 0.5900 0.3605 0.2084", "Hf": "0.2684 0.2504 0.6896; 0.7193 0.7451 0.6763; 0.7305 0.2461 0.6148; 0.2653 0.7461 0.6047; 0.2660 0.2459 0.5415; 0.7297 0.7458 0.5317; 0.7296 0.2458 0.4683; 0.2659 0.7459 0.4586; 0.2650 0.2462 0.3954; 0.7302 0.7463 0.3852; 0.7188 0.2454 0.3237; 0.2679 0.7508 0.3104"}}, "notes_on_the_results": {"doubts": ["The bare film that its change counts from is only metastable, 0.06 J/m² over one that has left the phase, in r²SCAN+rVV10.", "Some of its molecules are on no cation, and can turn at little cost, so its levels and the vacuum's step are those of just one of many nearly tied arrangements."]}, "run_times": ["a crystal's r²SCAN+rVV10 relaxation in VASP, with steps from PET-MAD (12 atoms): 430 s on 8 vCPUs (AMD EPYC).", "a search of the faces with the learned potential PET-MAD, 5 runs (36 to 60 atoms): 100 to 638 s each on 16 vCPUs (AMD EPYC, Intel Xeon).", "a film's r²SCAN+rVV10 relaxation in VASP, with steps from PET-MAD, 5 runs (36 to 60 atoms): 468 to 801 s each on 16 vCPUs (AMD EPYC, Intel Xeon).", "relaxations with the learned potential PET-MAD, 4 runs (36 to 60 atoms): 35 to 61 s each on 8 vCPUs (AMD EPYC, Intel Xeon).", "a film's single points in VASP, in r²SCAN+rVV10, r²SCAN, PBEsol and the LDA, with Bader's charges by critic2, 2 runs (36 to 60 atoms): 396 to 834 s each on 16 vCPUs (AMD EPYC).", "a film's one-shot HSE06 single point in VASP, after one in r²SCAN+rVV10, 2 runs (36 to 60 atoms): 398 to 461 s each on 16 vCPUs (AMD EPYC).", "a film's HSE06 single point in VASP, after one in r²SCAN+rVV10, 2 runs (36 to 60 atoms): 1,683 to 2,482 s each on 32 vCPUs (AMD EPYC).", "a crystal's single points in VASP, in r²SCAN+rVV10, r²SCAN, PBEsol and the LDA, with Bader's charges by critic2, 2 runs (12 atoms): 174 to 257 s each on 8 vCPUs (AMD EPYC).", "a crystal's one-shot HSE06 single point in VASP, after one in r²SCAN+rVV10, 3 runs (12 atoms): 95 to 135 s each on 8 vCPUs (AMD EPYC).", "a crystal's HSE06 single point in VASP, after one in r²SCAN+rVV10 (12 atoms): 544 s on 16 vCPUs (AMD EPYC).", "a crystal's HSE06 single point in VASP, after one in r²SCAN+rVV10, 2 runs (12 atoms): 583 to 599 s each on 32 vCPUs (AMD EPYC).", "a crystal's r²SCAN+rVV10 relaxation in VASP, with steps from PET-MAD (12 atoms): 473 s on 16 vCPUs (AMD EPYC).", "a crystal's single points in VASP, in r²SCAN+rVV10, r²SCAN, PBEsol and the LDA, with Bader's charges by critic2 (12 atoms): 176 s on 16 vCPUs (AMD EPYC).", "a molecule's r²SCAN+rVV10 relaxation in VASP, and its single points in the other functionals (3 atoms): 457 s on 16 vCPUs (AMD EPYC)."]}